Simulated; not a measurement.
{"formula": "Cs2Pb2BrCl5", "space_group": "Amm2", "property": "band gap", "method": {"name": "HSE06, without phonons or spin–orbit coupling, but for the values that name the coupling", "program": "dft", "known_error": "In our tests on 56 compounds of Tl, Pb or Bi, HSE06 without spin–orbit coupling missed the measured gap by 0.5 eV on average, and was usually too wide."}, "notes": ["The change that spin–orbit coupling makes to the gap is from HSE06 made self-consistent with it.", "If this is a halide perovskite, its gap with the coupling is far too narrow: in our tests by 0.5 eV with germanium, and in static cubic cells by 1.1 to 2.1 with tin and 1.5 with lead.", "Coordinates of k are in the reciprocal axes of the conventional cell."], "values": {"band_gap_eV": 2.88, "gap_type": "direct", "valence_top_at": "zone-boundary point k = (0.5, 0, 0)", "conduction_bottom_at": "zone-boundary point k = (0.5, 0, 0)", "least_direct_gap_eV": 2.88, "band_gap_with_spin_orbit_eV": 1.75, "least_direct_gap_with_spin_orbit_eV": 1.75}, "structure": {"cell": {"a": 5.72, "b": 11.3, "c": 11.01}, "sites": [["Cs", "2a", 0, 0, 0], ["Cs", "2a", 0, 0, 0.4837], ["Pb", "4e", 0.5, 0.2416, 0.7277], ["Br", "2b", 0.5, 0, 0.2799], ["Cl", "2b", 0.5, 0, 0.6611], ["Cl", "4d", 0, 0.2419, 0.7267], ["Cl", "4e", 0.5, 0.1876, 0.9783]], "relaxed_in": "r²SCAN+rVV10", "starting_structure": "a calculated one, made by putting other elements into a structure from the Materials Project or the Crystallography Open Database and relaxing it with the learned potential PET-OMat"}, "ground_state": {"method": "r²SCAN+rVV10", "program": "dft", "energy_above_hull_meV_per_atom": 18, "band_gap_eV": 2.52, "band_gap_with_spin_orbit_eV": 1.4, "magnetic_order": "none"}, "run_times": {"this_property": ["HSE06 single point with band energies, 2 runs (10 atoms): 15 s (36 k-points, bands at 3 k-points) and 25 s (3×3×3 k-mesh, bands at 2 k-points) on 16 vCPUs.", "HSE06+SOC single point with band energies (10 atoms, 3×3×3 k-mesh, bands at 2 k-points): 80 s on 16 vCPUs (AMD EPYC).", "Together these used 32 vCPU-minutes."]}}